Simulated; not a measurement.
{"step": "TaI5* + SiH3* → TaI4* + SiH3I*", "face": "TaSi₂(10-12)", "about": "Part of a network of reactions for the thermal atomic layer deposition of TaSi2 on itself. The slab was cut from the crystal at rev-vdW-DF2's lattice (a = 4.800, c = 6.586 Å), and is 7.6 Å thick, with its lowest 52% of atoms held and Si outermost. In rev-vdW-DF2 it had the lowest surface energy of 24 endings of 6 low-index faces that aren't polar, each in its smallest cell, at chemical potentials midway between those of the film's equilibria with its two neighbouring solids. In rev-vdW-DF2's tests of this slab with Cl, CO and an adatom, a finer k-mesh than the energies' moved an energy of adsorption by up to 0.009 eV (0.6%), a wider cell (where the site was the same) by 0.01 eV (0.7%), and more held layers by 0.06 eV (3.8%), where the percentages are of those energies' mean size.", "method": "Plane-wave PAW DFT in our DFT code. rev-vdW-DF2 made the structures and vibrations, from starts that learned potentials proposed, and r²SCAN+rVV10, optB88-vdW and RPBE are single points on those structures. optB88-vdW is close kin to rev-vdW-DF2, so their agreement shows little, and RPBE has no dispersion, so it binds large fragments too weakly. A star marks what is adsorbed. Each fragment is alone in its cell on a clean face, where a film that grows is crowded and rough. Energies are electronic, with no zero-point energy unless they say so. The slab is Ta27Si60, with its lowest 45 atoms held, in a cell of 1.53 nm² by 25 Å, with a dipole correction. Its k-mesh is 2×2 shifted for structures and 3×3 shifted for energies, which are extrapolated from a Gaussian smearing of 0.2 eV. Each energy had a search for lower electronic states. rev-vdW-DF2's also tested for a magnet, and the other methods have spin only where it found one. Wavenumbers are with the slab held still, so by the reduced mass the stretch of a bond to one of its atoms is too low, by up to about half where that atom is much the lighter. Reactants and products are each at their lowest found, and apart, from runs that aren't among those timed here. For a metal complex that any cycle doses, a whole silane, H2, O2, O3 and N2O, that is only among the forms in which it lands from the gas. Atoms count as bonded within 1.22 times the sum of their covalent radii plus 0.1 Å, and hollows of different stacking aren't told apart.", "search": "The learned potential PET-MAD began 36 scans and 80 guesses with the bonds half made, and refined the lowest. Another learned potential climbed from 32 copies of the lowest tops. A second search began from a low pose of TaI5* that DFT had relaxed. DFT tried 2 of the lowest paths, and a lower one may exist. Moves between sites and conformers are taken to be faster than the step. One calculator jumped between all these structures, which is the likely cause of any warning on its trajectory's energy.", "known_errors": ["Against 15 barriers of small molecules on Ru, Rh, Ir and NiAl, derived from measurements (three are those of functionals that match molecular beams, one of them RPBE), the mean absolute error was 0.41 eV (46% of the mean size) in rev-vdW-DF2, 0.50 (55%) in r²SCAN+rVV10, 0.35 (39%) in optB88-vdW and 0.16 (18%) in RPBE. On average rev-vdW-DF2 put the 7 from the gas 0.56 eV (77%) too low, the 5 splittings on the surface 0.29 eV (31%) too low and the 3 recombinations 0.28 eV (22%) too high. In rev-vdW-DF2, 29 differences between them of over 0.2 eV (0.87 on average) were 58% off, and 86% had the right sign. So rev-vdW-DF2 missed our pass mark (0.2 eV and 25%, with differences under 50% off and 85% right in sign). RPBE met it. Trends between faces are barely tested. No measured case had a halogen, a precursor or a large ligand, or was on Mo or a silicide.", "In all 26 whole reactions that were checked against tabulated enthalpies (of metal halides, carbonyls and RuO₄), all four methods put the way from the gaseous precursor to the film too far uphill, by a mean 1.6 to 1.9 eV a molecule (47% to 57% of the mean size). Their spread doesn't show this error, and how it's shared among the steps is unknown.", "A random 162 steps were searched again on PET-MAD alone, about three times as hard and from another seed. In rev-vdW-DF2 its top was over 0.1 eV lower (about 14% of a typical barrier) in 24, and that much higher in 11. Only 10 of the lower ones were converged saddles that lead to the products, and those were at most 0.5 eV lower.", "As a test of the program alone, VASP made r²SCAN+rVV10 single points on the same structures for 1099 steps of smaller fragments without spin. Its barriers differed from our DFT code's by a mean 0.004 eV (0.6% of their mean size), and by at most 0.03."], "outcome": "The top is a saddle that was converged on DFT's forces, with a negative curvature along its mode. DFT relaxations from its two sides gave the structures before and after it. Those could stop at 0.05 eV/Å, so either may be a shelf and no true minimum.", "top_above_the_reactants_eV": {"rev-vdW-DF2": 1.14, "r²SCAN+rVV10": 1.24, "optB88-vdW": 1.01, "RPBE": 1.33, "range": "0.32 eV, 27% of their mean size (0.23 eV without RPBE)"}, "reaction_energy_eV": {"rev-vdW-DF2": 0.15, "r²SCAN+rVV10": 0.12, "optB88-vdW": 0.1, "RPBE": -0.11, "range": "0.26 eV, 217% of their mean size (0.05 eV without RPBE)", "signs": "differ, but only by RPBE's"}, "rates": {"about": "By transition-state theory, at kT/h over the highest in free energy of the top and the two sides, with no tunnelling, diffusion or count of equivalent paths. Where two fragments meet, a constant is per site, and is to be multiplied by both coverages. The adsorbate's atoms vibrate harmonically on a rigid slab, with imaginary modes and those under 50 cm⁻¹ raised to that, which understates the entropy of what is loosely bound.", "°C": [200, 300, 400], "forward": {"rev-vdW-DF2_zero_point_change_to_the_top_eV": -0.01, "rev-vdW-DF2_prefactor_over_the_top_at_300_°C_per_s": "1.1e+13", "log10_rate_constant_per_s": {"rev-vdW-DF2": [1.0, 3.1, 4.6], "r²SCAN+rVV10": [-0.2, 2.2, 3.8], "optB88-vdW": [2.4, 4.3, 5.6], "RPBE": [-1.0, 1.4, 3.2], "range": [3.4, 2.9, 2.4], "range_without_RPBE": [2.6, 2.1, 1.8]}}, "backward": {"rev-vdW-DF2_zero_point_change_to_the_top_eV": -0.01, "rev-vdW-DF2_prefactor_over_the_top_at_300_°C_per_s": "1.9e+11", "log10_rate_constant_per_s": {"rev-vdW-DF2": [0.9, 2.7, 4.0], "r²SCAN+rVV10": [-0.5, 1.5, 3.0], "optB88-vdW": [1.7, 3.4, 4.5], "RPBE": [-3.9, -1.2, 0.6], "range": [5.6, 4.6, 3.9], "range_without_RPBE": [2.2, 1.9, 1.5]}}}, "in_rev-vdW-DF2": {"apart": {"TaI5*": "Ta to 5 Si and 2 Ta; I to 1 Si (×2); I to 1 Ta (×2)", "SiH3*": "Si to 1 Si and 1 Ta; H to 1 Ta", "TaI4*": "Ta to 5 Si and 2 Ta; I to 1 Ta; I to 1 Si (×2); I to 1 Si and 1 Ta", "SiH3I*": "I to 1 Ta"}, "along_the_path": {"before": {"eV_against_the_top_on_the_structures_mesh": -0.14, "parting_Ta1–I4_Å": 2.92, "forming_I4–Si7_Å": 5.3, "bonded": "Ta to 2 Si and 1 Ta; I to 1 Ta (×2); I to 1 Si and 2 Ta; Si to 1 Si"}, "top": {"eV_against_the_top_on_the_structures_mesh": 0.0, "parting_Ta1–I4_Å": 3.69, "forming_I4–Si7_Å": 5.1, "bonded": "Ta to 2 Si and 2 Ta; I to 1 Ta (×2); I to 1 Si and 2 Ta; I to 1 Si; Si to 1 Si"}, "after": {"eV_against_the_top_on_the_structures_mesh": -1.87, "parting_Ta1–I4_Å": 5.18, "forming_I4–Si7_Å": 2.58, "bonded": "Ta to 3 Si and 3 Ta; I to 1 Si and 1 Ta (×2); I to 1 Si; I to 1 Ta; Si to 1 Si; H to 1 Si"}}, "at_the_top": {"bonds_to_the_slab_Å": {"Ta1–Si(s)": [2.51, 2.54], "Ta1–Ta(s)": [3.41, 3.6], "I2–Ta(s)": [2.97], "I3–Ta(s)": [2.96, 3.15], "I3–Si(s)": [3.0], "I4–Si(s)": [2.67], "I5–Ta(s)": [2.92], "Si7–Si(s)": [2.38]}, "own_bonds_Å": {"Ta1–I2": 2.89, "Ta1–I3": 3.01, "Ta1–I5": 2.87, "Ta1–I6": 2.76, "Si7–H8": 1.5, "Si7–H9": 1.5, "Si7–H10": 1.5}, "bader_charge_e": -0.57, "bader_charges_e": {"Ta1": 1.24, "I2": -0.38, "I3": -0.33, "I4": -0.39, "I5": -0.36, "I6": -0.44, "Si7": 2.02}, "work_function_eV": {"clean": 4.94, "with_it": 5.02}, "d_band_centre_of_the_bonded_atoms_when_clean_eV": 0.62, "largest_move_of_a_slab_atom_Å": 0.56, "wavenumbers_cm-1": "38i 31 39 43 44 51 63 75 77 84 85 95 100 105 107 111 112 136 138 169 221 269 476 486 820 869 884 2094 2124 2135", "structure_Å": "Ta1 0.00 0.00 1.49; I2 0.92 2.72 1.82; I3 -1.77 -2.43 1.57; I4 -3.30 1.46 2.27; I5 2.74 -0.40 2.22; I6 -0.39 -0.13 4.21; Si7 -1.30 6.13 1.72; H8 -2.34 7.17 1.96; H9 -1.82 4.81 2.21; H10 -0.05 6.48 2.46; Ta(s) -1.79 -1.23 -1.15; Ta(s) 2.83 -0.49 -0.70; Si(s) -1.11 1.30 -0.39; Si(s) 0.64 -1.82 -0.12; Ta(s) 1.40 2.31 -1.08; Ta(s) -0.47 -4.13 -0.74; Si(s) -3.73 2.03 -0.30; Si(s) -0.67 5.92 -0.56"}}, "notes": ["SiH3I* is taken as it lands from the gas, with no full bond from its Si to the slab. A form with one may be much lower, and may be the one in which it lands on another face.", "Past the top further bonds part, to give TaI3* + SiH2I* + H* + I*, so the path doesn't end at the equation's products, and any backward rate follows only from detailed balance."], "run_times": ["a search for a fragment's poses with the learned potential PET-MAD (93 atoms): 1,154 s on 16 vCPUs (AMD EPYC).", "a search for a step's saddles with the learned potential PET-MAD, 2 runs (97 atoms): 2,412 to 4,605 s each on 16 vCPUs (AMD EPYC).", "rev-vdW-DF2 search for a saddle and its ends in our DFT code, with the learned potential PET-MAD choosing the steps, 2 runs (97 atoms): 1,260 to 6,149 s each on 16 vCPUs (AMD EPYC).", "rev-vdW-DF2 relaxation of a slab in our DFT code (87 atoms): 36 s on 16 vCPUs (AMD EPYC).", "rev-vdW-DF2 single point on a slab in our DFT code, with a search for lower electronic states, 3 runs (87 to 97 atoms): 24 to 328 s each on 16 vCPUs (AMD EPYC).", "r²SCAN+rVV10 single point on a slab in our DFT code, with a search for lower electronic states, 2 runs (87 to 97 atoms): 135 to 259 s each on 16 vCPUs (AMD EPYC).", "optB88-vdW single point on a slab in our DFT code, with a search for lower electronic states, 2 runs (87 to 97 atoms): 43 to 76 s each on 16 vCPUs (AMD EPYC).", "RPBE single point on a slab in our DFT code, with a search for lower electronic states, 2 runs (87 to 97 atoms): 48 to 61 s each on 16 vCPUs (AMD EPYC).", "searches for saddles and their ends with a learned potential, and not DFT (97 atoms): 33 s on one shared H100.", "rev-vdW-DF2 relaxation of a held top in our DFT code, with the learned potential PET-MAD choosing the steps (97 atoms): 218 s on 16 vCPUs (Intel Xeon).", "rev-vdW-DF2 force constants of an adsorbate by finite differences in our DFT code, 2 runs (97 atoms): 498 to 790 s each on 16 vCPUs (AMD EPYC)."]}